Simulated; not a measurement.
{"property": "capture of carriers at a defect's level", "host": "Hf₀.₅Zr₀.₅O₂ in hafnia's polar orthorhombic form, with Hf and Zr in alternate (001) planes", "formula": "HfZrO4", "space_group": "Pc", "defect": "C on a site of O next to Ga on a site of Hf", "symbol": "C_O–Ga_Hf", "level": "(+1/0)", "lies_on": "site 4 of O's 4 kinds (2 Hf and 2 Zr at a mean 2.19 Å in the crystal)", "method": "Every value is calculated by DFT, and not measured, in our plane-wave PAW DFT code. Each is under its method's name: the screened hybrid HSE06; DD-r²SCAN, which is r²SCAN with a share of 1/ε∞ = 0.205 of unscreened exact exchange; the middle-range hybrid HISS; or plain r²SCAN, whose gap is too narrow. The cell has 144 sites, on r²SCAN's lattice, with one mean-value k-point and smooth cutoffs centred on 510 eV (HSE06 and HISS) and 540 eV (DD-r²SCAN and r²SCAN). Each charge's start came from a search of many sites, shapes and spins in r²SCAN and HSE06, on an earlier build. HSE06 relaxed those starts. To find two states that a downhill path joins, one charge's structure is then given the other charge and relaxed. Each method relaxed both states at those spins, and followed each along the line through the minima, with closed shells kept unpolarised. Lower electronic states were searched for at both minima's structures, and not at the other points. The points take a looser SCF tolerance than the default, which moved a test's energy by under 0.2 meV. Where the carrier leaves its orbital on the defect, the difference of the two curves is extended as a straight line. Levels have Kumagai and Oba's correction (Phys. Rev. B 89, 195205), and count from that method's own band edges. The ions beyond the cell are added, as a second vibration that a point charge displaces, to the relaxation energies, Huang–Rhys factors, light, barriers and cross-sections. Cross-sections follow Alkauskas, Yan and Van de Walle (Phys. Rev. B 90, 075202), on each method's anharmonic curves. All take HSE06's electron–phonon coupling with the bands within 26 meV of the edge, uncorrected for the cell's charge, and a point charge's Sommerfeld factor at HSE06's harmonic mean mass. That analysis is by our own code. There is no spin–orbit coupling, dispersion term, vibrational entropy or narrowing of the gap by vibrations.", "lab_check": {"result": "This kind missed most of the marks that were set before it was compared with measurements. Only its levels passed. The figures are HSE06's, mostly for Si, Ge and GaN, and no gate oxide or silicon nitride was checked.", "levels": "Passed in HSE06 and DD-r²SCAN, and missed in the other two. 55 of 57 were found, and missed by 0.13 eV on average (10% of the gap), and by up to 0.67. DD-r²SCAN's missed by 0.13, HISS's by 0.18 and r²SCAN's by 0.28. Differences within a host missed by 0.14 eV, which is 90% of their mean size, though those over 0.2 eV had the right sign in 93% of pairs. The only three in oxides (Ga₂O₃ and ZnO) were all about 0.4 eV too shallow (34 to 71% of their depth). HSE06's gaps of GaN and AlN are 8% too narrow, and the other hybrids' 5 to 16% too wide. Oxides' gaps may be further off.", "relaxation_energies": "Missed. 20 were too large by 0.17 eV on average (53% of the measured mean), as an offset and not a factor, and the other hybrids' were larger still. In GaN about 0.07 eV of that comes from how the measured ones are defined. Changes within a host were good to 28%, and those over 0.1 eV had the right sign in 96% of pairs. Ten phonon energies were 37% too low, largely as they leave out the ions beyond the cell.", "light": "Missed. All 16 energies were too low, by 0.45 eV on average (17%; DD-r²SCAN's missed by 12% and HISS's by 11%) and by up to 1.3 in ZnO, though changes over 0.2 eV within a host all had the right sign. Ten widths in GaN were within 11% on average, but their order was unreliable.", "cross_sections": "Missed badly. 30 of 44 got a value. The 16 that release under three times their relaxation energy were off by a median factor of 10, and by up to 10⁵. The other 14 were off by a median factor of about 6,000, and by up to 10¹⁰ or more, nearly all too low, as were all 7 at attractive centres.", "barriers": "Missed. The cross-sections' own had a value for only 11, which missed by 0.02 eV on average, or as much as their size. Of the 16 classical barriers on the curves, 8 were under 0.1 eV, and the rest were 0.12 to 2.3 eV. So a high barrier or a small cross-section here doesn't show that the real capture is slow."}, "known_error": "A random sample, of 69 levels of 25 defects, was repeated in HSE06 in a cell about twice as large, at one k-point. In gaps over 2 eV the levels moved by 0.3% of the gap on average, the relaxation energies by 1.5% of their mean and the barriers by 5% of theirs. In narrower gaps those were 1.3%, 7% and 27%, the last mostly in a few cases. Cross-sections typically moved under twofold, but at worst by over 10⁵ (in Ge). By the later, fuller set of those repeats, about one in nine distances between the minima, and one in seven Huang–Rhys factors, moved by 10% or more. Searching 26 crossings in all coordinates changed their barriers by about 20% of their mean, and lowered 5 by over 0.1 eV. In a small cell, VASP's HSE06 repeated 172 sums of the two relaxation energies to 0.3% of their mean in the wider gaps, and to 0.5% in the narrower. In one more it ended in another electronic state, and was 55% higher. A barrier that rests on an extended curve is rough. Searching 61 defects again, with three times the random moves, found a lower state at 7 of their 183 stable charges (4%).", "definitions": "Q is the mass-weighted distance along the straight line from the higher charge's minimum (x = 0) to the lower's (x = 1). A charge's relaxation energy is its energy at the other's structure above its own minimum. Its phonon energy is from the cell's curvature along Q about that minimum, and its Huang–Rhys factor counts the phonons in its relaxation. A barrier on the curves is the least classical energy at which the two states meet, with the carrier at its band's edge. Tunnelling or a crossing off the line can make a real activation energy far lower, and a repulsive centre's field adds to it. Marcus's is (released − λ)²/4λ, for the mean relaxation energy λ, where the two are within twofold. A capture is inverted if it releases more than the final charge's relaxation energy. Light's energies are vertical ones, between the level and that band's edge. They're given where they lie in the gap and both charges keep the carrier on the defect, and don't show that it glows. A width is at half height, for a Gaussian. It takes one vibration along the line for all those in the cell, and so is narrower than they would give wherever soft and stiff ones both take part. A cross-section is for direct capture by many phonons alone, into one final structure, and is the coefficient over √(3kT/m), with the density-of-states mass. It leaves out capture through excited or hydrogen-like states, other vibrations, Auger capture and light, so a real one can be far larger. The carrier is taken to be in its band, though many oxides trap holes by themselves. A host's atom between the sites, with an empty site beside it, has sometimes just swung aside by about 1 Å, with its bonds whole. A small v is a vacancy.", "notes_with_values_in_HSE06_unless_they_name_another_method": ["In this host HSE06 traps a hole with no defect, about 0.35 eV from its band's edge. So a defect binds one only by as much as its level is deeper than that.", "Some of these results are doubtful; see the notes after them."], "band_gap_eV": {"HSE06": 5.62, "DD-r²SCAN": 6.33, "HISS": 6.49, "r²SCAN": 4.47}, "level_above_valence_band_eV": {"HSE06": 5.01, "DD-r²SCAN": 5.4, "HISS": 5.72, "r²SCAN": 4.17}, "distance_between_the_minima_u½Å": {"HSE06": 2.92, "DD-r²SCAN": 2.94, "HISS": 2.88, "r²SCAN": 2.93}, "longest_move_of_an_atom_Å": {"HSE06": 0.2, "DD-r²SCAN": 0.21, "HISS": 0.2, "r²SCAN": 0.2}, "part_of_each_relaxation_energy_from_ions_beyond_the_cell_eV": 0.29, "states": [{"charge": 1, "net_spin_μB": 0, "structure_in_HSE06": "One C lies between the sites, with 2 O at 1.44 to 1.48 Å, 1 Ga at 1.93 Å and 2 Zr at 2.35 to 2.77 Å. One Ga lies 0.48 Å from a 7-fold site of Hf, with 4 O at 1.86 to 2.06 Å and 1 C at 1.93 Å. A 4-fold site of O is empty, 1.52 Å from the C and 2.44 Å from the Ga. Those two atoms are 1.93 Å apart.", "relaxation_energy_eV": {"HSE06": 1.1, "DD-r²SCAN": 1.15, "HISS": 1.18, "r²SCAN": 1.03}, "phonon_energy_meV": {"HSE06": 28, "DD-r²SCAN": 29, "HISS": 30, "r²SCAN": 27}, "Huang_Rhys_factor": {"HSE06": 32.0, "DD-r²SCAN": 34.0, "HISS": 33.0, "r²SCAN": 31.0}}, {"charge": 0, "net_spin_μB": 1, "structure_in_HSE06": "One C lies between the sites, with 2 O at 1.44 to 1.50 Å, 1 Ga at 1.93 Å and 2 Zr at 2.29 to 2.72 Å. One Ga lies 0.47 Å from a 7-fold site of Hf, with 4 O at 1.86 to 2.05 Å and 1 C at 1.93 Å. A 4-fold site of O is empty, 1.60 Å from the C and 2.43 Å from the Ga. Those two atoms are 1.93 Å apart.", "relaxation_is_a_rough_one_from_an_extended_curve_in": "HSE06, DD-r²SCAN, HISS and r²SCAN", "relaxation_energy_eV": {"HSE06": 0.93, "DD-r²SCAN": 0.9, "HISS": 0.96, "r²SCAN": 0.75}, "phonon_energy_meV": {"HSE06": 26, "DD-r²SCAN": 27, "HISS": 28, "r²SCAN": 23}, "Huang_Rhys_factor": {"HSE06": 28.0, "DD-r²SCAN": 26.0, "HISS": 27.0, "r²SCAN": 23.0}}], "electron_capture": {"reaction": "C_O–Ga_Hf(+1) + e⁻ → C_O–Ga_Hf(0)", "centre": "attractive", "energy_released_eV": {"HSE06": 0.61, "DD-r²SCAN": 0.93, "HISS": 0.77, "r²SCAN": 0.3}, "barrier_rests_on_an_extended_curve_in": "HSE06, DD-r²SCAN, HISS and r²SCAN", "barrier_on_the_curves_eV": {"HSE06": 0.03, "DD-r²SCAN": 0.0, "HISS": 0.01, "r²SCAN": 0.07}, "Marcus's_barrier_eV": {"HSE06": 0.04, "DD-r²SCAN": 0.0, "HISS": 0.02, "r²SCAN": 0.1}, "absorbed_light_that_frees_the_carrier_eV": {"HSE06": 1.71, "DD-r²SCAN": 2.08, "HISS": 1.95, "r²SCAN": 1.33}, "doubts_on_the_cross_section": "A value over 2.4e-14 cm² passes what s-wave scattering allows at 300 K, so it only shows that the capture is very fast.", "direct_multiphonon_cross_section_at_300_K_cm²": {"HSE06": 6.8e-14, "DD-r²SCAN": 2.3e-13, "HISS": 1.4e-13, "r²SCAN": 1.4e-14}, "its_range_among_the_hybrids_in_decades": 0.5, "in_HSE06": {"coupling_eV_per_u½Å": 0.03, "coupling_taken_at": "C_O–Ga_Hf(0)", "Sommerfeld_factor_at_300_K": 9.2, "coefficient_at_300_K_cm³_per_s": 5.9e-07, "cross_section_cm²": {"150 K": 1.2e-13, "450 K": 4.7e-14}, "its_activation_energy_near_300_K_eV": -0.02}}, "hole_capture": {"reaction": "C_O–Ga_Hf(0) + h⁺ → C_O–Ga_Hf(+1)", "centre": "neutral", "energy_released_eV": {"HSE06": 5.01, "DD-r²SCAN": 5.4, "HISS": 5.72, "r²SCAN": 4.17}, "barrier_rests_on_an_extended_curve_in": "HSE06, DD-r²SCAN and r²SCAN", "barrier_on_the_curves_eV": {"HSE06": "over 2.5", "DD-r²SCAN": "over 2.5", "HISS": "over 2.5"}, "Marcus's_barrier_eV": {"HSE06": "over 2.5", "DD-r²SCAN": "over 2.5", "HISS": "over 2.5", "r²SCAN": "over 2.5"}, "emitted_light_eV": {"HSE06": 3.91, "DD-r²SCAN": 4.25, "HISS": 4.54, "r²SCAN": 3.14}, "its_width_at_0_K_eV": {"HSE06": 0.52, "DD-r²SCAN": 0.53, "HISS": 0.54, "r²SCAN": 0.51}, "doubts_on_the_cross_section": "In HSE06 the capture releases over three times its relaxation energy, where one vibration gives far too little, and other routes usually take over.", "direct_multiphonon_cross_section_at_300_K_cm²": {"HSE06": "under 1e-24", "DD-r²SCAN": "under 1e-24", "HISS": "under 1e-24", "r²SCAN": "under 1e-24"}, "in_HSE06": {"coupling_eV_per_u½Å": 0.012, "coupling_taken_at": "C_O–Ga_Hf(0)", "Sommerfeld_factor_at_300_K": 1.0}}, "agreement_between_methods": {"the_level_lies": {"in the gap's upper half": "HSE06, DD-r²SCAN, HISS and r²SCAN"}, "the_lower_barrier_on_the_curves_is": {"the electron's": "HSE06, DD-r²SCAN, HISS and r²SCAN"}, "the_electron's_capture_is": {"not inverted": "HSE06, HISS and r²SCAN", "inverted": "DD-r²SCAN"}, "the_hole's_capture_is": {"inverted": "HSE06, DD-r²SCAN, HISS and r²SCAN"}, "range_of_λ_among_the_hybrids_as_percent_of_its_mean": 5}, "atoms_in_HSE06": {"orbital_that_takes_the_carrier": "By Löwdin's projections at x = 0.5 and one k-point, which can make like atoms differ, it has 43% on Zr1 (mostly d), 16% on Hf1 (mostly d) and 6% on Zr2 (mostly d), and 7% on the half of the atoms that is furthest from the defect.", "bonds_and_near_distances_that_change_most_Å_from_+1_to_0": ["Zr1–O13 3.002 → 3.263", "Zr1–Hf1 3.64 → 3.42", "Zr4–O7 2.583 → 2.439", "O8–Zr3 2.123 → 2.023", "Zr1–O12 2.110 → 2.209", "Zr1–O10 2.100 → 2.197", "Zr1–O11 2.026 → 2.088"], "columns": "atom | place at x = 0, in Å from the defect's middle | move to x = 1, in Å | moments at x = 0 and 1, in μB | Bader charges likewise", "nearest_atoms": ["C1 | 0.51 0.02 0.65 | 0.05 -0.09 0.04 | 0.00 0.04 | 0.11 0.09", "Ga1 | 0.41 -0.55 -1.19 | 0.00 -0.01 0.02 | 0.00 0.01 | 1.82 1.80", "O1 | 0.90 -1.14 1.42 | 0.08 -0.10 -0.01 | 0.00 0.01 | -1.27 -1.28", "O2 | 1.72 0.86 0.67 | 0.06 -0.07 -0.03 | 0.00 0.02 | -1.26 -1.25", "O3 | -0.47 -2.15 -1.57 | 0.00 -0.01 0.00 | 0.00 0.00 | -1.36 -1.36", "O4 | 2.15 -1.51 -1.53 | 0.01 -0.02 -0.02 | 0.00 0.00 | -1.36 -1.36", "O5 | 1.53 0.92 -2.00 | 0.00 -0.01 0.01 | 0.00 0.00 | -1.38 -1.38", "O6 | -1.16 0.56 -1.94 | 0.02 -0.01 0.01 | 0.00 0.01 | -1.39 -1.39", "Zr1 | 0.24 1.97 1.94 | -0.12 -0.10 -0.13 | 0.00 0.39 | 2.62 2.34", "Hf1 | -2.19 1.98 -0.78 | 0.03 -0.02 0.05 | 0.00 0.20 | 2.75 2.62", "O7 | -3.29 0.76 0.52 | -0.11 0.07 0.02 | 0.00 0.01 | -1.39 -1.41", "O8 | -1.56 2.78 1.05 | -0.09 0.13 0.01 | 0.00 0.04 | -1.39 -1.41", "Zr2 | -2.53 -0.56 1.93 | -0.01 0.03 -0.04 | 0.00 0.09 | 2.73 2.68", "O9 | -1.14 0.56 3.04 | -0.01 -0.02 0.01 | 0.00 0.01 | -1.40 -1.41", "O10 | 1.57 0.92 3.18 | 0.00 0.00 -0.03 | 0.00 0.01 | -1.38 -1.38", "O11 | 1.02 3.62 1.05 | 0.01 -0.03 -0.02 | 0.00 0.01 | -1.37 -1.38", "O12 | -0.45 2.93 3.69 | 0.00 -0.01 -0.01 | 0.00 0.01 | -1.38 -1.38", "Zr3 | -2.48 4.54 1.80 | -0.01 0.05 0.01 | 0.00 0.02 | 2.75 2.73", "Zr4 | -5.13 1.94 1.88 | 0.00 -0.01 -0.03 | 0.00 0.00 | 2.74 2.74", "O13 | 2.17 3.56 3.60 | 0.03 0.03 0.05 | 0.00 0.00 | -1.38 -1.38"]}, "curves_in_HSE06": {"columns": "x | Q in u½Å | the cell's energy in eV above its own minimum, of C_O–Ga_Hf(+1) | of C_O–Ga_Hf(0). Brackets mark a point that the curve leaves out, as one charge's electrons are changing their state there or before it, and a dash one that wasn't obtained.", "points": ["-1.83 | -5.33 | 2.593 | –", "-1.33 | -3.89 | 1.396 | –", "-0.87 | -2.54 | 0.597 | (1.057)", "-0.42 | -1.22 | 0.138 | (0.613)", "0.00 | 0.00 | 0.000 | (0.451)", "0.25 | 0.73 | 0.050 | (0.315)", "0.50 | 1.46 | 0.202 | 0.155", "0.75 | 2.19 | 0.456 | 0.041", "1.00 | 2.92 | 0.814 | 0.000", "1.47 | 4.28 | 1.759 | 0.162", "1.89 | 5.51 | 2.929 | 0.616", "2.32 | 6.77 | 4.421 | 1.411", "2.76 | 8.07 | (6.238) | 2.609"]}, "host_crystal": {"primitive_cell_Å": ["0.0000 5.0511 0.0000", "-0.0077 0.0000 5.0781", "5.2654 0.0000 -0.0080"], "supercell_matrix": [[-2, 1, -1], [1, -2, -1], [-1, -2, 1]], "nearest_image_Å": 12.5, "means_over_directions_in_r²SCAN": {"optical_permittivity": 4.88, "static_permittivity": 23.6, "mean_longitudinal_optical_phonon_meV": 83}, "masses_of_one_band_and_valley_in_HSE06": {"electron": {"density_of_states": 1.8, "harmonic_mean": 1.8}, "hole": {"density_of_states": 2.5, "harmonic_mean": 1.7}}}, "notes_on_the_results": {"notes_with_values_in_HSE06_unless_they_name_another_method": ["In C_O–Ga_Hf(+1), C has left its site.", "This C_O–Ga_Hf(0) lies 1.41 eV above the lowest that was found at that charge, which lies on site 2 of O's 4 kinds (2 Hf and 1 Zr at a mean 2.11 Å in the crystal). The level between the two charges' lowest states, which needs a change of site, is at 3.60 eV from the valence band's edge.", "In C_O–Ga_Hf(0), C has left its site.", "C_O–Ga_Hf(0) is never the lowest charge (a negative U), by at least 0.02 eV: +1 and -3 are equal at 3.58 eV from the valence band's edge, though their lowest states and its own aren't all on one kind of site."]}, "run_times": ["HSE06 relaxation and search for lower electronic states in our DFT code, 4 runs (144 atoms): 32 to 45 s each on one H100.", "HSE06 in our DFT code: both charges' relaxations, the points of both curves, and the searches for lower electronic states (144 atoms): 216 s on one H100.", "HSE06 relaxation of the perfect supercell, and band edges in the primitive cell, in our DFT code (144 atoms): 24 s on one H200.", "HSE06 electron–phonon couplings with the band edges in our DFT code (144 atoms): 106 s on one H100.", "DD-r²SCAN in our DFT code: both charges' relaxations, the points of both curves, and the searches for lower electronic states (144 atoms): 303 s on one H100.", "DD-r²SCAN relaxation of the perfect supercell, and band edges in the primitive cell, in our DFT code (144 atoms): 24 s on one H200.", "HISS in our DFT code: both charges' relaxations, the points of both curves, and the searches for lower electronic states (144 atoms): 293 s on one H100.", "HISS relaxation of the perfect supercell, and band edges in the primitive cell, in our DFT code (144 atoms): 34 s on one H200.", "r²SCAN in our DFT code: both charges' relaxations, the points of both curves, and the searches for lower electronic states (144 atoms): 1,010 s on 32 vCPUs (Intel Xeon 6975P-C).", "r²SCAN relaxation of the perfect supercell, and band edges in the primitive cell, in our DFT code (144 atoms): 17 s on 32 vCPUs (AMD EPYC)."]}